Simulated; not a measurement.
{"material": "amorphous Ga₀.₉Ge₀.₁O₁.₅₅ on Si", "family": "amorphous insulators on silicon, germanium and other cubic channels", "design": {"channel": "Si", "host": "Ga", "guest": "Ge", "share": 0.1, "nitrogen": 0}, "what": "one periodic stack of amorphous Ga₀.₉Ge₀.₁O₁.₅₅ and Si(001), with two interfaces", "formula": "Ga48Ge5O98Si88", "method": "A stack is periodic, with two abrupt interfaces on Si(001), and has no native oxide, interlayer, hydrogen or fixed charge. The insulator has just enough extra anions to take the electrons of the faces' cut bonds. The insulator was melted and quenched between the faces by the learned potential PET-MAD, with every mass set to 25 u, under restraints that keep the channel whole, its back bonds free of anions, the anions apart and the film unpolarised. Then r²SCAN relaxed it for up to about eight steps at one k-point, with the channel's inner planes held, and lined up the two sides by the potentials at their atoms. The insulator's edges are medians over 6 cells of the glass alone, which PET-MAD quenched and r²SCAN relaxed. They are from PBE0 with 1/ε∞ of exact exchange, in one snapshot of PET-MAD's zero-point and 300 K vibrations. The channel's edges are HSE06's at r²SCAN's lattice, with the valence edge raised as spin–orbit coupling raises r²SCAN's. The code is our DFT code, but for the channel's lattice and spin–orbit shift and the glass's ε∞, which are VASP's.", "check_against_measurements": {"summary": "This method failed its check, against internal photoemission from one group on 12 channels and photoemission from seven groups on silicon. Between channels, a change in the insulator's conduction edge over the channel's valence edge was 0.68 eV off (root mean square), where 0.5 was allowed and predicting no change gives 0.70. A change of insulator was 0.69 eV off for electrons, against 0.64, and 0.87 for holes, against 0.92. Without silica, both were about twice as far off as predicting no change. Against internal photoemission, the conduction edges of insulators other than silica lay 0.5 eV too low on silicon, on average, and 0.5 eV too high on germanium. Barriers for holes were 0.7 eV too high on average, and Al₂O₃'s and HfO₂'s on silicon 0.9 to 2.3 eV too high. Nine of the alloy channels weren't compared, SiGe among them. The channel's gap, which the barrier for electrons subtracts, is unchecked, as are the density, the permittivity and the bonds.", "properties": {}}, "caveats": ["The potential feels no long-range field, and it sets where the ions near the interface end up, and so the interface's dipole. Melting eight pairs again in r²SCAN moved their mean barriers by up to 0.7 eV, and the standard errors leave that out.", "A stack has a gap if r²SCAN gives it over 0.3 eV at its one k-point. The others are averaged in, and the mean is unsound if they are the majority.", "By our own rule, a cell is partly crystallised if its cations' strongest Bragg peak is over half a perfect crystal's. Glassy ones have 0.15 to 0.4 of it, and some lie between.", "The hybrid's gaps of these glasses can miss those of real films by about 2 eV either way. Silica's is 9.9 eV against a measured 8.9 (Afanas'ev and Stesmans, 2000)."], "this_stack": {"electron_barrier_ev": null, "hole_barrier_ev": null, "r2scan_gap_at_one_k_point_ev": 0.018}, "mean_of_all_stacks": {"electron_barrier_ev": null, "hole_barrier_ev": null, "percent_with_a_gap": 0.0}, "partly_crystallised": false, "strongest_bragg_peak_of_the_cations": 0.187, "mean_atom_of_the_channel_faces": {"bonds_to_insulator_anions": 2.0, "bonds_to_insulator_cations": 0.0, "bonds_along_the_face": 0.0, "share_with_under_four_bonds": 0.0}, "largest_force_left_ev_angstrom": 0.035, "quench_ps": 14.7, "structure_from_learned_potential": {"lattice_angstrom": [[10.88, 0.0, 0.0], [0.0, 10.88, 0.0], [0.0, 0.0, 32.602]], "sites_fractional": [["Si", 0.0525, 0.0484, 0.4195], ["Si", 0.2561, 0.2532, 0.4053], ["Si", 0.0329, 0.5153, 0.4151], ["Si", 0.2338, 0.7282, 0.418], ["Si", 0.5227, 0.0359, 0.4197], ["Si", 0.7436, 0.2295, 0.4196], ["Si", 0.4519, 0.4598, 0.4255], ["Si", 0.7548, 0.7463, 0.4235], ["Si", 0.1282, 0.3816, 0.3687], ["Si", 0.3872, 0.1234, 0.3707], ["Si", 0.1318, 0.8816, 0.3788], ["Si", 0.3773, 0.618, 0.3782], ["Si", 0.6227, 0.3765, 0.3822], ["Si", 0.8856, 0.126, 0.3772], ["Si", 0.6302, 0.8776, 0.381], ["Si", 0.8735, 0.6215, 0.3785], ["Si", 0.9989, 0.2512, 0.3324], ["Si", 0.2527, 0.9984, 0.3334], ["Si", 0.9991, 0.7535, 0.3366], ["Si", 0.257, 0.5067, 0.3314], ["Si", 0.5085, 0.2573, 0.3334], ["Si", 0.7536, 0.9992, 0.3359], ["Si", 0.5035, 0.7512, 0.3373], ["Si", 0.747, 0.4988, 0.3365], ["Si", 0.125, 0.125, 0.292], ["Si", 0.375, 0.375, 0.292], ["Si", 0.125, 0.625, 0.292], ["Si", 0.375, 0.875, 0.292], ["Si", 0.625, 0.125, 0.292], ["Si", 0.875, 0.375, 0.292], ["Si", 0.625, 0.625, 0.292], ["Si", 0.875, 0.875, 0.292], ["Si", 0.0, 0.0, 0.2503], ["Si", 0.25, 0.25, 0.2503], ["Si", 0.0, 0.5, 0.2503], ["Si", 0.25, 0.75, 0.2503], ["Si", 0.5, 0.0, 0.2503], ["Si", 0.75, 0.25, 0.2503], ["Si", 0.5, 0.5, 0.2503], ["Si", 0.75, 0.75, 0.2503], ["Si", 0.125, 0.375, 0.2086], ["Si", 0.375, 0.125, 0.2086], ["Si", 0.125, 0.875, 0.2086], ["Si", 0.375, 0.625, 0.2086], ["Si", 0.625, 0.375, 0.2086], ["Si", 0.875, 0.125, 0.2086], ["Si", 0.625, 0.875, 0.2086], ["Si", 0.875, 0.625, 0.2086], ["Si", 0.0, 0.25, 0.1669], ["Si", 0.25, 0.0, 0.1669], ["Si", 0.0, 0.75, 0.1669], ["Si", 0.25, 0.5, 0.1669], ["Si", 0.5, 0.25, 0.1669], ["Si", 0.75, 0.0, 0.1669], ["Si", 0.5, 0.75, 0.1669], ["Si", 0.75, 0.5, 0.1669], ["Si", 0.125, 0.125, 0.1251], ["Si", 0.375, 0.375, 0.1251], ["Si", 0.125, 0.625, 0.1251], ["Si", 0.375, 0.875, 0.1251], ["Si", 0.625, 0.125, 0.1251], ["Si", 0.875, 0.375, 0.1251], ["Si", 0.625, 0.625, 0.1251], ["Si", 0.875, 0.875, 0.1251], ["Si", 0.004, 0.9955, 0.0829], ["Si", 0.2488, 0.2495, 0.0824], ["Si", 0.9996, 0.5023, 0.0824], ["Si", 0.2489, 0.7461, 0.0823], ["Si", 0.5016, 0.9979, 0.0834], ["Si", 0.751, 0.249, 0.0841], ["Si", 0.4996, 0.4997, 0.0805], ["Si", 0.7519, 0.745, 0.0828], ["Si", 0.1271, 0.3801, 0.0406], ["Si", 0.3667, 0.1119, 0.0417], ["Si", 0.1174, 0.8626, 0.0391], ["Si", 0.3658, 0.6196, 0.0376], ["Si", 0.6281, 0.3674, 0.0398], ["Si", 0.8778, 0.1235, 0.0444], ["Si", 0.6271, 0.8695, 0.0426], ["Si", 0.8744, 0.625, 0.0378], ["Si", 0.9906, 0.2596, 0.0025], ["Si", 0.2676, 0.9581, 0.999], ["Si", 0.0033, 0.7351, 0.9895], ["Si", 0.2133, 0.5231, 0.9921], ["Si", 0.4724, 0.2591, 0.0041], ["Si", 0.7485, 0.0045, 0.0031], ["Si", 0.4845, 0.7634, 0.0004], ["Si", 0.7837, 0.4641, 0.9991], ["Ga", 0.8437, 0.1762, 0.8772], ["Ga", 0.4351, 0.8532, 0.7251], ["O", 0.8392, 0.4599, 0.6003], ["O", 0.4842, 0.0316, 0.8952], ["O", 0.7547, 0.5063, 0.9508], ["O", 0.0435, 0.9272, 0.7074], ["O", 0.2488, 0.1618, 0.7339], ["Ga", 0.3944, 0.0851, 0.5088], ["Ge", 0.3869, 0.997, 0.6428], ["O", 0.657, 0.6775, 0.4521], ["O", 0.522, 0.8271, 0.7712], ["O", 0.8199, 0.1692, 0.8192], ["Ga", 0.4886, 0.4992, 0.6382], ["O", 0.8857, 0.36, 0.9888], ["O", 0.1164, 0.4036, 0.5779], ["Ga", 0.4996, 0.7043, 0.8125], ["Ga", 0.6112, 0.5845, 0.9301], ["O", 0.9128, 0.6843, 0.6693], ["O", 0.6969, 0.8962, 0.9072], ["Ga", 0.0864, 0.0414, 0.6251], ["Ga", 0.3193, 0.8127, 0.5129], ["Ga", 0.8837, 0.9981, 0.7254], ["O", 0.6864, 0.1873, 0.8935], ["O", 0.3407, 0.241, 0.5343], ["O", 0.6332, 0.5128, 0.6697], ["Ga", 0.7763, 0.7944, 0.6648], ["Ga", 0.8001, 0.0937, 0.6376], ["O", 0.5369, 0.1056, 0.5402], ["O", 0.4935, 0.7862, 0.8621], ["O", 0.557, 0.7051, 0.9614], ["O", 0.9645, 0.1525, 0.6453], ["Ga", 0.9415, 0.2325, 0.7847], ["Ga", 0.5527, 0.3867, 0.7749], ["Ga", 0.1754, 0.2633, 0.5539], ["O", 0.5134, 0.1243, 0.7681], ["O", 0.0012, 0.9031, 0.5344], ["O", 0.0198, 0.4383, 0.4566], ["O", 0.5115, 0.3569, 0.6071], ["Ga", 0.5973, 0.6275, 0.7117], ["O", 0.6854, 0.7189, 0.8077], ["Ga", 0.1558, 0.0569, 0.8282], ["O", 0.2776, 0.8901, 0.7424], ["Ge", 0.981, 0.4849, 0.5698], ["O", 0.9138, 0.4041, 0.7757], ["O", 0.8157, 0.2631, 0.4612], ["Ga", 0.6562, 0.1436, 0.8029], ["Ga", 0.3592, 0.1849, 0.7757], ["O", 0.4737, 0.5116, 0.4713], ["O", 0.6332, 0.1325, 0.4305], ["O", 0.914, 0.3212, 0.8903], ["O", 0.1256, 0.6279, 0.4266], ["O", 0.9396, 0.0342, 0.899], ["O", 0.4382, 0.1218, 0.6153], ["Ga", 0.5913, 0.1228, 0.9318], ["Ga", 0.3177, 0.7267, 0.6031], ["O", 0.8442, 0.9544, 0.969], ["O", 0.4456, 0.0153, 0.4614], ["Ga", 0.8346, 0.4613, 0.8956], ["Ga", 0.9515, 0.3182, 0.4861], ["O", 0.107, 0.6289, 0.9828], ["O", 0.4607, 0.6312, 0.604], ["O", 0.2638, 0.9799, 0.5169], ["Ga", 0.1898, 0.012, 0.7162], ["O", 0.1372, 0.1066, 0.576], ["O", 0.3245, 0.0969, 0.8214], ["O", 0.7125, 0.0267, 0.7434], ["O", 0.2235, 0.7483, 0.5563], ["O", 0.6433, 0.8873, 0.5829], ["O", 0.8218, 0.9549, 0.6701], ["O", 0.3906, 0.8734, 0.6111], ["O", 0.4741, 0.7545, 0.5264], ["Ge", 0.581, 0.9178, 0.8692], ["O", 0.0699, 0.2169, 0.5111], ["O", 0.0515, 0.8721, 0.6218], ["Ga", 0.5312, 0.2299, 0.6437], ["Ga", 0.0876, 0.0798, 0.929], ["Ga", 0.5063, 0.3931, 0.8633], ["O", 0.6469, 0.5158, 0.7524], ["Ga", 0.6928, 0.8665, 0.7724], ["O", 0.7155, 0.6915, 0.625], ["O", 0.8833, 0.8138, 0.8625], ["O", 0.4582, 0.2481, 0.6939], ["O", 0.6916, 0.7664, 0.714], ["Ga", 0.9705, 0.8323, 0.8131], ["O", 0.8926, 0.424, 0.5282], ["O", 0.6976, 0.5688, 0.881], ["O", 0.8688, 0.8891, 0.7723], ["O", 0.1962, 0.9876, 0.9573], ["O", 0.7572, 0.1147, 0.5849], ["O", 0.1593, 0.1555, 0.4289], ["O", 0.6758, 0.1747, 0.6668], ["Ga", 0.9882, 0.2784, 0.6864], ["Ga", 0.3713, 0.3765, 0.9384], ["O", 0.9516, 0.7707, 0.9422], ["O", 0.054, 0.2055, 0.962], ["O", 0.24, 0.4775, 0.9453], ["O", 0.6399, 0.0861, 0.9828], ["O", 0.358, 0.4703, 0.6757], ["O", 0.3488, 0.3465, 0.4318], ["O", 0.3723, 0.2984, 0.8835], ["Ga", 0.7879, 0.6752, 0.8486], ["O", 0.1248, 0.9002, 0.8099], ["Ga", 0.0612, 0.7878, 0.5713], ["O", 0.0412, 0.6856, 0.7937], ["O", 0.4726, 0.5176, 0.8224], ["O", 0.865, 0.8101, 0.4495], ["Ga", 0.8844, 0.9153, 0.4907], ["O", 0.9833, 0.642, 0.5696], ["O", 0.3833, 0.3784, 0.997], ["O", 0.8661, 0.4108, 0.6867], ["O", 0.9102, 0.554, 0.8519], ["O", 0.3788, 0.3632, 0.7656], ["O", 0.2298, 0.0308, 0.6595], ["O", 0.5824, 0.2996, 0.824], ["O", 0.2071, 0.6862, 0.6435], ["O", 0.9341, 0.1703, 0.73], ["O", 0.3833, 0.8677, 0.986], ["Ga", 0.2835, 0.6173, 0.6892], ["Ge", 0.6723, 0.0157, 0.553], ["Ga", 0.3093, 0.5018, 0.7997], ["Ga", 0.0999, 0.0414, 0.5199], ["O", 0.08, 0.1851, 0.8074], ["Ga", 0.0654, 0.768, 0.6735], ["Ge", 0.8614, 0.8915, 0.9175], ["O", 0.5045, 0.464, 0.9146], ["O", 0.1549, 0.6826, 0.7188], ["O", 0.3273, 0.6698, 0.7891], ["O", 0.0114, 0.0157, 0.4673], ["Ga", 0.8052, 0.547, 0.6487], ["Ga", 0.6006, 0.725, 0.5802], ["O", 0.7446, 0.9864, 0.5069], ["Ga", 0.2977, 0.3107, 0.6999], ["Ga", 0.3533, 0.1316, 0.8765], ["O", 0.661, 0.6084, 0.5416], ["O", 0.4737, 0.9793, 0.6891], ["Ga", 0.0138, 0.5196, 0.8077], ["O", 0.1616, 0.4481, 0.8119], ["O", 0.6473, 0.9807, 0.8248], ["O", 0.4711, 0.2249, 0.9535], ["Ga", 0.7327, 0.4557, 0.5499], ["O", 0.2892, 0.7714, 0.461], ["O", 0.1408, 0.3416, 0.6846], ["O", 0.6286, 0.3464, 0.5304], ["Ga", 0.6001, 0.1383, 0.7185], ["Ga", 0.7846, 0.4102, 0.7366], ["O", 0.6766, 0.2813, 0.7492], ["Ga", 0.1889, 0.7605, 0.771], ["O", 0.1894, 0.0885, 0.8839], ["Ga", 0.5578, 0.6388, 0.4945], ["Ga", 0.5015, 0.2756, 0.5546], ["O", 0.4377, 0.6928, 0.7022]]}, "structure_after_r2scan": {"lattice_angstrom": [[10.88, 0.0, 0.0], [0.0, 10.88, 0.0], [0.0, 0.0, 32.602]], "sites_fractional": [["Si", 0.0493, 0.0498, 0.4196], ["Si", 0.2536, 0.2537, 0.4056], ["Si", 0.0297, 0.5158, 0.4152], ["Si", 0.231, 0.7275, 0.4181], ["Si", 0.5185, 0.0364, 0.4196], ["Si", 0.7403, 0.2289, 0.4199], ["Si", 0.4498, 0.4598, 0.4249], ["Si", 0.7518, 0.7483, 0.4234], ["Si", 0.1253, 0.3819, 0.3689], ["Si", 0.3845, 0.1239, 0.3706], ["Si", 0.1293, 0.882, 0.3793], ["Si", 0.3752, 0.618, 0.3781], ["Si", 0.6206, 0.3768, 0.3824], ["Si", 0.8835, 0.127, 0.3773], ["Si", 0.6261, 0.8776, 0.381], ["Si", 0.8713, 0.6225, 0.3785], ["Si", 0.9981, 0.2506, 0.3326], ["Si", 0.2513, 0.9977, 0.3336], ["Si", 0.9985, 0.7531, 0.3368], ["Si", 0.2556, 0.5055, 0.3318], ["Si", 0.5076, 0.2568, 0.3338], ["Si", 0.7521, 0.9988, 0.3363], ["Si", 0.5021, 0.7504, 0.3371], ["Si", 0.7464, 0.4984, 0.3366], ["Si", 0.125, 0.125, 0.292], ["Si", 0.375, 0.375, 0.292], ["Si", 0.125, 0.625, 0.292], ["Si", 0.375, 0.875, 0.292], ["Si", 0.625, 0.125, 0.292], ["Si", 0.875, 0.375, 0.292], ["Si", 0.625, 0.625, 0.292], ["Si", 0.875, 0.875, 0.292], ["Si", 0.0, 0.0, 0.2503], ["Si", 0.25, 0.25, 0.2503], ["Si", 0.0, 0.5, 0.2503], ["Si", 0.25, 0.75, 0.2503], ["Si", 0.5, 0.0, 0.2503], ["Si", 0.75, 0.25, 0.2503], ["Si", 0.5, 0.5, 0.2503], ["Si", 0.75, 0.75, 0.2503], ["Si", 0.125, 0.375, 0.2086], ["Si", 0.375, 0.125, 0.2086], ["Si", 0.125, 0.875, 0.2086], ["Si", 0.375, 0.625, 0.2086], ["Si", 0.625, 0.375, 0.2086], ["Si", 0.875, 0.125, 0.2086], ["Si", 0.625, 0.875, 0.2086], ["Si", 0.875, 0.625, 0.2086], ["Si", 0.0, 0.25, 0.1669], ["Si", 0.25, 0.0, 0.1669], ["Si", 0.0, 0.75, 0.1669], ["Si", 0.25, 0.5, 0.1669], ["Si", 0.5, 0.25, 0.1669], ["Si", 0.75, 0.0, 0.1669], ["Si", 0.5, 0.75, 0.1669], ["Si", 0.75, 0.5, 0.1669], ["Si", 0.125, 0.125, 0.1251], ["Si", 0.375, 0.375, 0.1251], ["Si", 0.125, 0.625, 0.1251], ["Si", 0.375, 0.875, 0.1251], ["Si", 0.625, 0.125, 0.1251], ["Si", 0.875, 0.375, 0.1251], ["Si", 0.625, 0.625, 0.1251], ["Si", 0.875, 0.875, 0.1251], ["Si", 0.0025, 0.9969, 0.0832], ["Si", 0.2486, 0.2509, 0.0825], ["Si", 0.9989, 0.503, 0.0825], ["Si", 0.2468, 0.748, 0.0822], ["Si", 0.5009, 0.9995, 0.0838], ["Si", 0.7505, 0.2503, 0.0844], ["Si", 0.4977, 0.5014, 0.0809], ["Si", 0.7499, 0.7484, 0.0828], ["Si", 0.1272, 0.382, 0.0405], ["Si", 0.3677, 0.1143, 0.0419], ["Si", 0.1154, 0.8666, 0.0388], ["Si", 0.3645, 0.6218, 0.0378], ["Si", 0.6271, 0.3703, 0.0404], ["Si", 0.8783, 0.1265, 0.0445], ["Si", 0.6263, 0.8746, 0.0423], ["Si", 0.8725, 0.6278, 0.0384], ["Si", 0.9887, 0.2642, 0.0031], ["Si", 0.267, 0.9638, 0.0002], ["Si", 0.0021, 0.7361, 0.9909], ["Si", 0.212, 0.5266, 0.9933], ["Si", 0.4745, 0.2614, 0.0049], ["Si", 0.749, 0.0099, 0.0032], ["Si", 0.4812, 0.7689, 0.0022], ["Si", 0.7819, 0.4673, 0.0007], ["Ga", 0.8502, 0.1784, 0.878], ["Ga", 0.4281, 0.8567, 0.7243], ["O", 0.8307, 0.4611, 0.6007], ["O", 0.4776, 0.0364, 0.8958], ["O", 0.7503, 0.5109, 0.9522], ["O", 0.0391, 0.9337, 0.7079], ["O", 0.2522, 0.1671, 0.7361], ["Ga", 0.3872, 0.0861, 0.509], ["Ge", 0.3756, 0.005, 0.641], ["O", 0.6579, 0.68, 0.4536], ["O", 0.5141, 0.8396, 0.7713], ["O", 0.816, 0.177, 0.8206], ["Ga", 0.4825, 0.5059, 0.6401], ["O", 0.8837, 0.3643, 0.9892], ["O", 0.1071, 0.406, 0.5775], ["Ga", 0.4883, 0.717, 0.8129], ["Ga", 0.6084, 0.5937, 0.9329], ["O", 0.9071, 0.69, 0.6697], ["O", 0.6923, 0.8944, 0.9086], ["Ga", 0.0782, 0.0453, 0.6254], ["Ga", 0.3134, 0.8129, 0.5129], ["Ga", 0.8782, 0.9995, 0.7254], ["O", 0.6807, 0.1673, 0.8856], ["O", 0.3335, 0.2391, 0.5363], ["O", 0.6279, 0.52, 0.6708], ["Ga", 0.7688, 0.7986, 0.6647], ["Ga", 0.7933, 0.0978, 0.6386], ["O", 0.5272, 0.0996, 0.5417], ["O", 0.4799, 0.7941, 0.8629], ["O", 0.5529, 0.7166, 0.962], ["O", 0.9572, 0.1581, 0.6449], ["Ga", 0.9317, 0.24, 0.7841], ["Ga", 0.5585, 0.391, 0.7758], ["Ga", 0.1673, 0.2651, 0.5542], ["O", 0.5277, 0.1552, 0.7766], ["O", 0.9947, 0.9045, 0.5347], ["O", 0.0118, 0.4402, 0.4568], ["O", 0.5079, 0.3614, 0.611], ["Ga", 0.5917, 0.6338, 0.713], ["O", 0.6758, 0.7328, 0.8097], ["Ga", 0.1508, 0.0678, 0.8281], ["O", 0.2709, 0.8963, 0.7419], ["Ge", 0.9709, 0.4867, 0.5699], ["O", 0.9144, 0.4139, 0.7761], ["O", 0.8084, 0.2613, 0.4625], ["Ga", 0.6445, 0.1607, 0.8237], ["Ga", 0.3641, 0.1943, 0.7772], ["O", 0.4723, 0.5121, 0.4705], ["O", 0.6311, 0.1306, 0.4301], ["O", 0.8966, 0.3267, 0.8951], ["O", 0.1224, 0.628, 0.4271], ["O", 0.9378, 0.0366, 0.8999], ["O", 0.4349, 0.1357, 0.6177], ["Ga", 0.5886, 0.1269, 0.9304], ["Ga", 0.3113, 0.7352, 0.6031], ["O", 0.8449, 0.9556, 0.9695], ["O", 0.4416, 0.0182, 0.4617], ["Ga", 0.826, 0.4713, 0.8971], ["Ga", 0.9442, 0.3201, 0.4863], ["O", 0.1065, 0.6319, 0.9832], ["O", 0.4551, 0.6419, 0.6068], ["O", 0.2562, 0.9802, 0.5156], ["Ga", 0.1854, 0.0208, 0.7166], ["O", 0.1281, 0.1086, 0.576], ["O", 0.3202, 0.1064, 0.8221], ["O", 0.707, 0.0233, 0.7401], ["O", 0.2163, 0.7466, 0.5557], ["O", 0.6277, 0.8869, 0.5848], ["O", 0.8214, 0.957, 0.6688], ["O", 0.361, 0.8936, 0.6047], ["O", 0.4681, 0.7541, 0.5264], ["Ge", 0.5747, 0.918, 0.8715], ["O", 0.0635, 0.2199, 0.511], ["O", 0.0478, 0.8756, 0.6217], ["Ga", 0.53, 0.2369, 0.6489], ["Ga", 0.0866, 0.0831, 0.9304], ["Ga", 0.4961, 0.4163, 0.8651], ["O", 0.6452, 0.5292, 0.7548], ["Ga", 0.6841, 0.8822, 0.7753], ["O", 0.7139, 0.6937, 0.6239], ["O", 0.8798, 0.8177, 0.8639], ["O", 0.4587, 0.2531, 0.6992], ["O", 0.6834, 0.7725, 0.7131], ["Ga", 0.9651, 0.841, 0.8144], ["O", 0.8825, 0.4261, 0.5281], ["O", 0.6918, 0.5821, 0.8833], ["O", 0.8619, 0.8965, 0.774], ["O", 0.2028, 0.9989, 0.9573], ["O", 0.7467, 0.1125, 0.586], ["O", 0.1569, 0.156, 0.4291], ["O", 0.6761, 0.1815, 0.6696], ["Ga", 0.9816, 0.2822, 0.6863], ["Ga", 0.37, 0.3812, 0.9402], ["O", 0.9505, 0.7709, 0.943], ["O", 0.0478, 0.2111, 0.9615], ["O", 0.239, 0.4815, 0.9462], ["O", 0.6511, 0.0983, 0.9798], ["O", 0.3501, 0.4729, 0.6768], ["O", 0.3467, 0.3467, 0.4317], ["O", 0.3718, 0.3061, 0.884], ["Ga", 0.7808, 0.682, 0.8488], ["O", 0.1176, 0.9118, 0.8093], ["Ga", 0.0551, 0.7892, 0.5714], ["O", 0.0346, 0.6942, 0.7948], ["O", 0.4603, 0.5383, 0.8263], ["O", 0.8628, 0.8158, 0.4481], ["Ga", 0.88, 0.9162, 0.4907], ["O", 0.9755, 0.644, 0.5711], ["O", 0.3807, 0.3771, 0.9981], ["O", 0.8663, 0.4213, 0.6867], ["O", 0.9002, 0.5569, 0.8518], ["O", 0.3826, 0.3736, 0.7695], ["O", 0.2211, 0.045, 0.6597], ["O", 0.5929, 0.3313, 0.8289], ["O", 0.2052, 0.6946, 0.6448], ["O", 0.9291, 0.1734, 0.7302], ["O", 0.3812, 0.8726, 0.9869], ["Ga", 0.276, 0.6208, 0.6906], ["Ge", 0.6633, 0.0122, 0.5543], ["Ga", 0.3061, 0.5128, 0.8004], ["Ga", 0.0938, 0.0433, 0.5202], ["O", 0.0673, 0.1947, 0.8098], ["Ga", 0.059, 0.7735, 0.6738], ["Ge", 0.8587, 0.8919, 0.9188], ["O", 0.5011, 0.4736, 0.9176], ["O", 0.1466, 0.688, 0.7194], ["O", 0.3192, 0.6807, 0.7888], ["O", 0.0057, 0.0188, 0.4676], ["Ga", 0.8007, 0.5522, 0.6486], ["Ga", 0.5961, 0.7231, 0.5804], ["O", 0.7369, 0.9766, 0.5088], ["Ga", 0.2943, 0.3134, 0.7011], ["Ga", 0.3464, 0.1397, 0.8777], ["O", 0.6518, 0.6046, 0.542], ["O", 0.4602, 0.9739, 0.6857], ["Ga", 0.0106, 0.5277, 0.809], ["O", 0.159, 0.4584, 0.813], ["O", 0.6387, 0.9856, 0.827], ["O", 0.4768, 0.2331, 0.9533], ["Ga", 0.7221, 0.4509, 0.551], ["O", 0.2887, 0.7699, 0.4608], ["O", 0.1373, 0.3372, 0.6851], ["O", 0.6173, 0.338, 0.535], ["Ga", 0.6167, 0.1589, 0.7256], ["Ga", 0.7878, 0.4326, 0.7371], ["O", 0.6858, 0.3018, 0.7486], ["Ga", 0.1809, 0.7696, 0.7709], ["O", 0.183, 0.0974, 0.884], ["Ga", 0.5529, 0.6399, 0.4943], ["Ga", 0.4916, 0.266, 0.5606], ["O", 0.4303, 0.6942, 0.704]]}, "definitions": "The barrier for holes is the channel's valence edge less the insulator's, and that for electrons is the insulator's conduction edge less the channel's. By our own rule, the glass's valence edge passes over one filled level for every 20 anions, which in oxides usually puts it 0.2 to 0.7 eV under the highest, and with nitrogen can put it further. Its conduction edge passes over up to as many empty levels that are spread over fewer than ten atoms.", "notes_on_the_results": {"why_null": "Most of this design's stacks have no gap, so charge can cross their interfaces and pin the line-up. The mean barriers are left null, as are those of each stack with no gap."}, "run_times": ["r²SCAN and HSE06 on the channel's crystal in our DFT code (8 atoms): 26 s on 16 vCPUs (Intel Xeon).", "melt, quench and vibrations of the glass with PET-MAD, 6 runs (125 atoms): 2,273 to 2,785 s each on 4 vCPUs (AMD EPYC).", "r²SCAN relaxation of the glass in our DFT code, 6 runs (125 atoms): 166 to 715 s each on 16 vCPUs (AMD EPYC, Intel Xeon).", "levels of the glass in our DFT code, once with HSE06 and twice with dielectric-dependent PBE0, 6 runs (125 atoms): 466 to 1,133 s each on 16 vCPUs (AMD EPYC, Intel Xeon).", "melt and quench of the insulator on the channel with PET-MAD, 10 runs (239 atoms): 616 to 1,531 s each on 16 vCPUs (AMD EPYC, Intel Xeon).", "r²SCAN relaxation of the stack in our DFT code, 10 runs (239 atoms): 139 to 289 s each on 16 vCPUs (AMD EPYC, Intel Xeon)."]}